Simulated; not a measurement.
{"formula": "Sn2AsTe", "space_group": "R-3m", "property": "plasma frequency and Fermi velocity", "method": {"name": "r²SCAN+rVV10", "program": "The DFT code and BoltzTraP2 26.3.1", "known_error": "In our tests on 28 metals, its plasma frequencies missed the measured ones by 13% in the median and were mostly too high, most of all in the magnets Fe and FeSn, at 1.7 and 2.6 times the measured."}, "notes": ["BoltzTraP2 interpolated the bands from 1513 irreducible k-points. The sums over the Fermi surface are at 300 K, without spin–orbit coupling. The plasma frequency is Drude's, unscreened. All electrons are taken to have one mean free path λ, which isn't calculated. Correlations that make electrons heavier are left out."], "structure": {"cell": {"a": 4.208, "c": 21.203}, "sites": [["Sn", "6c", 0, 0, 0.2596], ["As", "3a", 0, 0, 0], ["Te", "3b", 0, 0, 0.5]], "relaxed_in": "r²SCAN+rVV10", "starting_structure": "a calculated one from the Alexandria database"}, "values": {"plasma_frequency_eV": 6.41, "rms_fermi_velocity_1e5_m_per_s": 8.55, "resistivity_times_mean_free_path_1e-16_ohm_m2": 11.2, "lowest_plasma_frequency_eV": 5.87, "highest_plasma_frequency_eV": 6.67, "resistivity_times_mean_free_path_along_best_axis_1e-16_ohm_m2": 10.4, "resistivity_times_mean_free_path_along_worst_axis_1e-16_ohm_m2": 13.0}, "ground_state": {"method": "r²SCAN+rVV10", "program": "dft", "energy_above_hull_meV_per_atom": 36, "magnetic_order": "none"}, "notes_on_the_results": {"notes": ["The plasma frequency is 6.67 eV in the ab plane and 5.87 along c, with a root mean square of 6.41. On their own k-mesh, these sums have 0.58 states per eV and atom at the Fermi level.", "The resistivity times λ is 10.4 × 10⁻¹⁶ Ω m² in the ab plane and 13.0 along c, with a harmonic mean of 11.2."]}, "run_times": {"this_property": ["r²SCAN+rVV10 single point with band energies, 2 runs (4 atoms, 500 k-points): 11 s (bands at 98 k-points) and 13 s (bands at 213 k-points) on 4 vCPUs (AMD EPYC).", "r²SCAN+rVV10 single point with band energies, 5 runs (4 atoms, 500 k-points): from 7 s (bands at 320 k-points) to 11 s (bands at 1,513 k-points) on 16 vCPUs (AMD EPYC), summing to 41 s.", "BoltzTraP2, band interpolation and Boltzmann transport, 4 runs (4 atoms, 2 bands): from 7 s (512 irreducible k-points) to 20 s (1,513 irreducible k-points) on 4 vCPUs (AMD EPYC), summing to 44 s.", "Together these used 15 vCPU-minutes."]}}